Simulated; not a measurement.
{"formula": "Cu2Ga2Se3S", "space_group": "C2", "property": "point defect", "of": {"defect": "Se vacancy", "site": ["Se", "2a", 0, 0.7396, 0]}, "method": {"name": "HSE06 supercell at one k-point, with the atoms held where r²SCAN left them after a search in PBEsol, and corrected for its size", "program": "VASP 6.6.1, with our DFT code for the band gap and the permittivities, and pydefect 0.10.1 for the correction", "known_error": "Seven anion vacancies' levels were 0.5 eV from measured ones on average."}, "notes": ["The remaining notes are on the crystal's structure and ground state.", "r²SCAN puts Cu's and Ag's filled d levels too high, so such a compound's gap is typically 0.6 to 1.1 eV too narrow, and can close."], "caution": "Some of these results are doubtful; see the notes after them.", "values": {"host_band_gap_eV": 1.54, "stable_charges": [2, 0, -2], "further_charges_may_be_stable": true, "transition_levels": [{"charges": "+2/0", "above_valence_band_eV": 0.19, "below_conduction_band_eV": 1.35}, {"charges": "0/-2", "above_valence_band_eV": 1.39, "below_conduction_band_eV": 0.14}]}, "structure": {"cell": {"a": 12.236, "b": 5.542, "c": 5.526, "beta": 116.53}, "sites": [["Cu", "4c", 0.1177, 0, 0.8518], ["Ga", "4c", 0.1232, 0.4804, 0.3787], ["Se", "2a", 0, 0.7396, 0], ["Se", "4c", 0.2502, 0.735, 0.7568], ["S", "2b", 0, 0.2409, 0.5]], "relaxed_in": "r²SCAN", "starting_structure": "a calculated one from the Open Quantum Materials Database"}, "ground_state": {"method": "r²SCAN", "program": "our DFT code", "energy_above_hull_meV_per_atom": 4, "magnetic_order": "none"}, "notes_on_the_results": {"notes": ["Charges from +2 to −2 were calculated, in a supercell of 48 atoms whose images lie 10.3 Å apart. There, at one mean-value k-point, away from Γ, VASP relaxed 14 defect structures with PBEsol, and then, with r²SCAN, the best at each charge that the defect held. A relaxation stops, often at its first step in the second functional, once it is predicted to gain under 4 meV more in the first or 8 meV in the second, and that gain is counted. One that runs out of steps may have up to 50 meV left. The size correction (after Kumagai and Oba) uses a static permittivity of 11.0 to 11.8 by axis. Of two sites it is on the one that is lowest at a charge of +2, by 0.04 eV in PBEsol. Its other charges were started only there, and on another site its levels may differ.", "VASP then ran HSE06 on five of the defect's structures and on the perfect cell, with the atoms held. Those are the states that were stable in r²SCAN or might become so, and the hybrid hasn't tested any other charge. The valence-band top is the perfect cell's highest level, moved by r²SCAN's step from its k-point to the true top, and the gap of 1.5 eV is HSE06's by our DFT code.", "As the Fermi level rises through the gap, the defect's charge seems to go from +2 to 0, then −2. (+2/0) lies 0.19 eV above the valence-band top and 1.35 eV below the conduction-band bottom. It takes more than one electron at once (negative U), and there the charge +1 lies 1.03 eV higher. (0/−2) lies 1.39 eV above the valence-band top and 0.14 eV below the conduction-band bottom. It takes more than one electron at once, but there the charge −1 lies 0.08 eV higher, so near that a negative U isn't shown.", "Counting from the valence-band top, the study from r²SCAN's energies, in the same gap, has (+2/0) at 0.17 eV; (0/−2) at 1.34 eV.", "At a charge of +2, its 2 nearest Cu (at first 2.43 Å away) move about 0.5 Å outwards, and its 2 nearest Ga (at first 2.43 Å away) move about 0.7 Å outwards. At a charge of 0, its 2 nearest Cu (at first 2.43 Å away) move about 0.45 Å outwards, and its 2 nearest Ga (at first 2.43 Å away) move about 0.45 Å inwards. At a charge of −2, its 2 nearest Cu (at first 2.43 Å away) move about 0.85 Å inwards, and its 2 nearest Ga (at first 2.43 Å away) move about 0.5 Å inwards.", "That near the valence-band top, and at so high a charge, (+2/0) may not lie in the gap at all, given the error of the correction for the cell's size. That near the conduction-band bottom, and at so high a charge, (0/−2) may not lie in the gap at all, given the error of the correction for the cell's size. Not every starting structure settled in the search for a distortion that traps an electron at a charge of +2, so a lower state at a charge of +1 may have been missed.", "The study in r²SCAN has these doubts, which the hybrid hasn't tested. A separate search, for the crystal's doping limits, found this defect lower, with a formation energy at the valence-band top of 2.97 eV at a charge of −1, though perhaps on another site. So a stable charge or a level may be missing or wrong here."]}, "run_times": {"this_property": ["Our DFT code, r²SCAN single point (8 atoms, 60 k-points): 14 s on 4 vCPUs (AMD EPYC).", "Our DFT code, HSE06 single point (8 atoms, 5×5×5 k-mesh): 1.7 min on 16 vCPUs (AMD EPYC).", "Our DFT code, r²SCAN single point with band energies (8 atoms, 135 k-points, bands at 4 k-points): 16 s on 4 vCPUs (AMD EPYC).", "Our DFT code, r²SCAN DFPT Γ-point phonons, permittivity and Born charges with their ground state (8 atoms, 245 k-points, further k-points of its own for the field's response): 2.4 min on 16 vCPUs (AMD EPYC).", "pydefect, finite-size charge corrections, 22 runs: 1 to 3 s each on 4 vCPUs, summing to 42 s.", "Its runs, timed or not, include those on the perfect crystal, and the semilocal search for the defect's structures."]}}